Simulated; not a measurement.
{"formula": "RbKZnPb", "space_group": "Amm2", "property": "electric field gradients and quadrupole couplings", "method": {"name": "r²SCAN", "program": "dft", "known_error": "In our tests on 74 crystals, 83 quadrupole couplings of various elements lay typically 10% from the measured ones, and within 25% four times in five, though small ones can be far off."}, "notes": ["The gradients are for atoms at rest. Vzz is the tensor's principal value of largest size. A coupling is the size of eQVzz/h, for the isotope's tabulated quadrupole moment Q (Stone, IAEA, INDC(NDS)-0833, 2021). A site's number counts its element's sites in the structure's order.", "Spin–orbit coupling is left out, which can move the gradients at and beside Pb. In our tests it moved some heavy elements' by next to nothing, and Bi's in Bi₂Se₃ by over half.", "We haven't compared a gradient at Pb1 and Pb2 with measurement, so the known error doesn't cover it.", "The remaining notes are on the crystal's structure and ground state.", "Without spin–orbit coupling, the gap in r²SCAN of a compound of Pb, Bi or Po can be far wider than the real one, as it is in PbTe and Bi₂Te₃."], "structure": {"cell": {"a": 6.618, "b": 11.256, "c": 8.296}, "sites": [["Rb", "4d", 0, 0.1691, 0], ["K", "4e", 0.5, 0.1681, 0.3094], ["Zn", "4c", 0.249, 0, 0.6515], ["Pb", "2a", 0, 0, 0.4007], ["Pb", "2b", 0.5, 0, 0.9014]], "relaxed_in": "r²SCAN", "starting_structure": "a calculated one from the Open Quantum Materials Database"}, "values": {"sites": {"Rb": {"Vzz_1e21_V_per_m2": -1.95, "asymmetry": 0.6, "isotope": "87Rb", "quadrupole_coupling_size_MHz": 6.3, "highest_NQR_line_MHz": 3.33}, "K": {"Vzz_1e21_V_per_m2": -0.8, "asymmetry": 0.52, "isotope": "39K", "quadrupole_coupling_size_MHz": 1.17, "highest_NQR_line_MHz": 0.609}, "Zn": {"Vzz_1e21_V_per_m2": -11.7, "asymmetry": 0.32, "Vzz_axis": "towards a neighbouring Pb", "isotope": "67Zn", "quadrupole_coupling_size_MHz": 34.5, "highest_NQR_line_MHz": 10.2}, "Pb1": {"Vzz_1e21_V_per_m2": -10.3, "asymmetry": 0.52}, "Pb2": {"Vzz_1e21_V_per_m2": 8.11, "asymmetry": 0.1}}}, "ground_state": {"method": "r²SCAN", "program": "dft", "energy_above_hull_meV_per_atom": 11, "magnetic_order": "none"}, "run_times": {"this_property": ["r²SCAN single point with electric field gradients (8 atoms, 144 k-points): 33 s on 4 vCPUs (Intel Xeon)."]}}